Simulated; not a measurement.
{"formula": "VPt6Zn", "space_group": "P4/mmm", "property": "phonon-limited electrical resistivity", "method": {"name": "An attempt at harmonic phonons and their coupling to each spin's electrons by linear response in PBEsol, without spin–orbit coupling, and then at the Boltzmann equation with the spins held as they came out, whose result our own script scales to the converged plasma energies", "program": "dft"}, "notes": ["Magnons and disorder of the spins are left out. They add to the resistivity and mix the two spins' currents, the more so the nearer the ordering temperature is, which isn't calculated here. Spin–orbit coupling, which mixes the spins, is left out too, and may matter with Pt.", "These numbers are for spins that are held in order, which can itself make directions differ. If the real crystal orders only below 300 K, or not at all, then at 300 K its current isn't polarised, and any disordered moments may scatter more than the phonons do.", "It's in PBEsol since we don't run r²SCAN's linear response on magnets.", "The remaining notes are on the crystal's structure and ground state.", "r²SCAN can give a metal moments that are too large, or that the real one lacks, and can choose the wrong order."], "caution": "Some of these results are doubtful; see the notes after them.", "structure": {"cell": {"a": 3.895, "c": 7.763}, "sites": [["V", "1a", 0, 0, 0], ["Pt", "1c", 0.5, 0.5, 0], ["Pt", "1d", 0.5, 0.5, 0.5], ["Pt", "4i", 0, 0.5, 0.2458], ["Zn", "1b", 0, 0, 0.5]], "relaxed_in": "r²SCAN", "starting_structure": "a calculated one from the Alexandria database"}, "values": {"resistivity_300K_microohm_cm": null}, "ground_state": {"method": "r²SCAN", "program": "dft", "energy_above_hull_meV_per_atom": 0, "magnetic_order": "antiferromagnetic", "kind_of_order_is_decided_in_this_method": false}, "notes_on_the_results": {"notes": ["No value is given. PBEsol loses or turns 71% of its moments, so the response would be of another state than the ground state's. Either state may be the real one.", "Its moments change by 30% with the smearing and k-points of the linear response, so they are too fragile for it. The run's numbers follow all the same. They may be far off.", "The DFT code relaxed the crystal again in PBEsol, starting from the ground state's magnetic order, where its volume is 1.9% smaller. The moments within its atoms' spheres are 72% below the ground state's. Linear response gave its harmonic phonons and their coupling to each spin's electrons, on a mesh that stands for a supercell 12 Å wide.", "With the spins held as they came out, the Boltzmann equation gives a perfect crystal 31.3 μΩ cm from phonons at 300 K, as the inverse of its mean conductivity. It is 27.1 in the plane of a and b, and 44.9 along c. The mean free path, weighted by the current, is 4.76 nm.", "Carriers, in PBEsol: those of each spin have a plasma energy of 2.54 eV and 0.40 states per eV per atom, with λ = 0.33 and λ_tr = 0.37. λ_tr counts each collision by how much it turns the current.", "The two spins conduct alike along every direction, so the current isn't polarised.", "By Drude's formula, the resistivity is scaled from the plasma energies on the Fermi surface's mesh to the converged ones. On half as many points along each axis of that mesh, it differs by up to 6%. For any spin that carries much of the current, the full mesh's density of states is within 3% of the converged one. The phonons' own mesh wasn't refined. The phonons were calculated directly at none of the wavevectors that would double the magnetic cell, so an instability there could be missed.", "The remaining notes are on the crystal's structure and ground state.", "The magnetic order is undecided, since the lowest states are too close to rank with confidence."], "on_the_method": {"known_error": "It leaves out magnons and disorder of the spins, and in our tests it gave 0.24 to 0.79 times the measured resistivities of seven magnets that are ordered at 300 K, and Fe's current a polarisation of 21%, against 77% measured in a film (arXiv:2412.20531). Those runs had passed the checks that this one failed."}}, "run_times": {"this_property": ["PBEsol single point (16 atoms, 36 k-points, spin-polarised): 10 s on 4 vCPUs (Intel Xeon).", "PBEsol single point (16 atoms, 392 k-points, spin-polarised): 25 s on 16 vCPUs (Intel Xeon).", "PBEsol relaxation (16 atoms, 196 k-points, spin-polarised, 5 steps): 21 s on 16 vCPUs (Intel Xeon).", "PBEsol DFPT electron–phonon coupling with its ground state and Boltzmann resistivity (16 atoms, 243 k-points, 9-point q-mesh, 4,608-point fine k- and q-mesh, spin-polarised): 2.0 h on 60 vCPUs (Intel Xeon).", "Together these used 117 vCPU-hours."]}}